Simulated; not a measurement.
{"formula": "La2TiO5", "space_group": "Pnma", "property": "point defect", "of": {"defect": "La vacancy", "site": ["La", "4c", 0.1364, 0.25, 0.5608]}, "method": {"name": "r²SCAN supercell at one k-point, searched from several starting structures in PBEsol, corrected for its size, and set against HSE06's band edges", "program": "VASP 6.6.1, with our DFT code for the band edges and the permittivity, and pydefect 0.10.1 for the correction", "known_error": "This sort of defect wasn't checked systematically, but donors' levels deeper than 0.1 eV were 0.4 eV from measured ones on average, and anion vacancies' 0.6 eV; formation energies were 0.5 eV off for Schottky and Frenkel pairs, nearly all in halides, and a like calculation of neutral oxygen vacancies was 0.8 eV off."}, "notes": ["The remaining notes are on the crystal's structure and ground state.", "In a wide-gap oxide of Ti, V, Nb, Ta, Mo or W, the gap in r²SCAN is typically 0 to 15% below the measured edge of absorption, by our tests."], "caution": "Some of these results are doubtful; see the notes after them.", "structure": {"cell": {"a": 11.038, "b": 3.929, "c": 11.431}, "sites": [["La", "4c", 0.096, 0.25, 0.2157], ["La", "4c", 0.1364, 0.25, 0.5608], ["Ti", "4c", 0.1935, 0.25, 0.8722], ["O", "4c", 0.0385, 0.25, 0.8299], ["O", "4c", 0.2264, 0.25, 0.0337], ["O", "4c", 0.2618, 0.25, 0.3758], ["O", "4c", 0.2811, 0.25, 0.7298], ["O", "4c", 0.4915, 0.25, 0.102]], "relaxed_in": "r²SCAN", "starting_structure": "a measured one from the Crystallography Open Database"}, "values": {"host_band_gap_eV": 5.12, "stable_charges": [3, 2, 0, -1, -3], "further_charges_may_be_stable": true, "transition_levels": [{"charges": "+3/+2", "above_valence_band_eV": 0.21, "below_conduction_band_eV": 4.91}, {"charges": "+2/0", "above_valence_band_eV": 1.18, "below_conduction_band_eV": 3.94}, {"charges": "0/-1", "above_valence_band_eV": 1.23, "below_conduction_band_eV": 3.89}, {"charges": "-1/-3", "above_valence_band_eV": 1.55, "below_conduction_band_eV": 3.57}], "formation_energy_with_fermi_level_at_valence_band_top_eV": {"+3": 2.45, "+2": 2.66, "+1": 3.9, "0": 5.03, "-1": 6.26, "-3": 9.37}, "formation_energy_with_fermi_level_in_mid_gap_eV": 1.68, "growth_for_these_energies": {"favours_the_defect": "most", "chemical_potentials_from_elements_at_0_K_eV": {"La": -7.76}, "in_equilibrium_with": ["O₂ gas at 1000 K and 1 bar", "solid La₂Ti₂O₇ from the Materials Project"]}, "opposite_growth": {"chemical_potentials_from_elements_at_0_K_eV": {"La": -1.35}, "in_equilibrium_with": ["solid La₂O₃ from the Materials Project", "solid LaTiO₃ from the Materials Project"], "adds_to_formation_energy_eV": 6.41}, "unpaired_electrons": {"+3": 2, "+2": 1, "0": 1, "-1": 0, "-3": 0}}, "ground_state": {"method": "r²SCAN", "program": "our DFT code", "energy_above_hull_meV_per_atom": 0, "magnetic_order": "none"}, "notes_on_the_results": {"notes": ["Charges from +3 to −3 were calculated, in a supercell of 96 atoms whose images lie 11.0 Å apart. There, at one mean-value k-point, away from Γ, VASP relaxed 61 defect structures with PBEsol, and then, with r²SCAN, the best at each charge that the defect held. A relaxation stops, often at its first step in the second functional, once it is predicted to gain under 4 meV more in the first or 8 meV in the second, and that gain is counted. One that runs out of steps may have up to 50 meV left. The size correction (after Kumagai and Oba) uses a static permittivity of 15 to 72 by axis. Of two sites it is on the one that is lowest at a charge of −3, by 0.31 eV in PBEsol. Its other charges were started only there, and on another site its levels may differ.", "Aligned by the mean electrostatic potential, HSE06's valence-band top lies 0.69 eV below r²SCAN's, and its conduction-band bottom 0.60 eV above r²SCAN's, whose gap is 3.84 eV with the supercell's settings. Unless it is said below, a deep level stays put while those edges move, so its depth changes by that edge's shift.", "The level (+2/0) takes more than one electron at once, but there the charge +1 lies 0.06 eV higher, so near that a negative U isn't shown. The level (−1/−3) takes more than one electron at once (negative U), and there the charge −2 lies 0.20 eV higher with its hole self-trapped (and its self-interaction taken out).", "At a charge of −3, one O atom nearby moves 1.0 Å away from the site, and then has 2 Ti at 1.91 Å and 1 La at 2.66 Å. At a charge of −1, one O atom nearby moves 3.8 Å, into the empty site, and then has 1 O at 1.51 Å, while one other O atom moves 2.2 Å towards the site. At a charge of 0, with one unpaired electron and 92% of the atoms' spin on two O, one O atom nearby moves 3.0 Å, into the empty site, and then has 1 O at 1.34 Å, while one other O atom moves 2.2 Å towards the site. At a charge of +2, with one unpaired electron and 92% of the atoms' spin on three O, one O atom nearby moves 2.7 Å, into the empty site, and then has 2 O at 1.36 Å, while one other O atom moves 2.1 Å towards the site. At a charge of +3, with two unpaired electrons and 92% of the atoms' spin on four O, one O atom nearby moves 1.9 Å, and then has 1 O at 1.33 Å, while one other O atom moves 1.0 Å, and 4 atoms have between them formed 2 O–O bonds of 1.33 to 1.36 Å.", "The following capture's numbers are only for information, and aren't settled, since one of its two states is never stable. At a charge of −2 the defect can capture an electron from the conduction-band bottom, which frees 3.77 eV. The atoms then move, by 3.2 amu^½ Å in mass-weighted distance, and give 1.44 eV to phonons, so the emission peaks at 2.33 eV. Of that relaxation, 0.35 eV is the correction for the cell's size, mostly for the ions' polarisation beyond it. The motion and its forces are only those within the cell. By the forces that set off that motion, the phonons' mean energy is 55 meV, and so the Huang–Rhys factor is 26. That makes the band 0.66 eV wide at half its height in the cold, and 0.75 eV at 300 K. The two states' parabolas cross 0.94 eV up, which is the classical barrier to capture without light. Any error in HSE06's gap passes into these energies. This capture is at the level (−2/−3), 1.35 eV above the valence-band top and 3.77 eV below the conduction-band bottom. That isn't among the levels above, since the state at a charge of −2 misses being stable by 0.20 eV where it comes nearest. In that state the hole traps itself. It is shared by two O, which close from 2.67 to 2.33 Å and hold 51% and 29% of its orbital.", "At a charge of −1 or above, the vacancy's holes can bond the anions around it in many ways. So further starting structures brought those anions together, or moved one towards the empty site. The most promising new structures, if any, were also relaxed in r²SCAN, and count where it finds them clearly lower. A still lower one isn't ruled out. That near the valence-band top, and at so high a charge, (+3/+2) may not lie in the gap at all, given the error of the correction for the cell's size.", "With the Fermi level at the valence-band top, the formation energy is 8.01 eV at a charge of −2. By these runs that charge is never stable.", "O₂ is taken as no richer than at 1000 K and 1 bar, and all else is at 0 K. With the Fermi level less than 2.00 eV below the conduction-band bottom its energy is below zero, so it would form until it had pushed the Fermi level back.", "The level (+3/+2) lies inside r²SCAN's own valence band, and would leave the gap if it moved with that edge to HSE06's. By this method, the last hole at a charge of +3 is bound hardly more deeply, if at all, than one that traps itself in the perfect crystal, which gains 0.90 eV with its self-interaction avoided. So it may belong or pass to the host, and that charge may not be stable. Each charge's spin was chosen at a k-point that splits degenerate levels, and in PBEsol unless another came close there, so a higher one may be the true one. Only the nearest neighbours are listed, so longer bonds may be left out. In such a compound of Ti, HSE06's gap may be too wide as well as too narrow, and the levels' depths err with it. The edges' error also passes into the formation energies of charged states, and of those with a shallow or localised carrier."]}, "run_times": {"this_property": ["Our DFT code, r²SCAN single point (32 atoms, 20 k-points): 21 s on 4 vCPUs (AMD EPYC).", "Our DFT code, HSE06 single point with band energies (32 atoms, 12 k-points, bands at 2 k-points): 4.9 min on 16 vCPUs (AMD EPYC).", "Our DFT code, r²SCAN single point with band energies (32 atoms, 48 k-points, bands at 4 k-points): 12 s on 16 vCPUs (AMD EPYC).", "Our DFT code, r²SCAN DFPT Γ-point phonons, permittivity and Born charges with their ground state (32 atoms, 20 k-points, further k-points of its own for the field's response): 1.9 min on 16 vCPUs (AMD EPYC).", "pydefect, finite-size charge corrections, 79 runs: 2 to 13 s each on 4 vCPUs, summing to 4.6 min.", "Its runs, timed or not, include those on the perfect crystal, and any on an element, but not those behind its hull of competing phases."]}}